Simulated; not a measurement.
{"formula": "GaSb", "space_group": "F-43m", "property": "a calculation that gave no result", "of": {"calculation": "a search for hops corrected by DFT", "settings": {"ion": "Sb", "by": "interstitial", "charge": 0, "directions": 1}}, "method": {"name": "a search for hops corrected by DFT, for the crystal as relaxed in r²SCAN+rVV10", "program": "UPET 0.3.1, and the DFT code"}, "notes": ["The remaining notes are on the crystal's structure and ground state.", "Without spin–orbit coupling, a narrow gap in r²SCAN+rVV10 of a compound of Sb, Te, Hg or Tl can be too wide as well as too narrow.", "With spin–orbit coupling a gap in r²SCAN+rVV10 is usually too narrow, so it needn't be nearer the real one than the gap without."], "structure": {"cell": {"a": 6.104}, "sites": [["Ga", "4a", 0, 0, 0], ["Sb", "4c", 0.25, 0.25, 0.25]], "relaxed_in": "r²SCAN+rVV10", "starting_structure": "a calculated one from the Materials Project"}, "ground_state": {"method": "r²SCAN+rVV10", "program": "dft", "energy_above_hull_meV_per_atom": 0, "magnetic_order": "none"}, "notes_on_the_results": {"notes": ["No barrier is given for interstitial Sb in a neutral cell, since one candidate hop was only screened, and not followed to its saddle, and the learned potential errs too much for this defect to be sure that this hop isn't the lowest. The search ran in the learned potential PET-MAD, in a supercell of 54 atoms that repeats every 12.9 Å, with the crystal's lattice held. The supercell is neutral, but its interstitial may pass charge to the crystal's bands, and a real one may be charged. As the potential relaxes it in this supercell, without DFT, the interstitial can rest in several forms. Form A is a pair of Sb atoms 2.75 Å apart that share one Sb site. Form B, which is 0.20 eV higher, is at (0.25, 0.25, 0.75), with 4 Ga at 2.83 Å and 6 Sb at 3.11 to 3.15 Å. Form C, which is 0.24 eV higher, is at (0.12, 0.30, 0.70), with 2 Ga at 2.56 to 2.98 Å and 3 Sb at 2.71 to 3.13 Å. Form D, which is 0.39 eV higher, is at (0.00, 0.00, 0.50), with 4 Sb at 2.85 Å and 6 Ga at 3.14 Å. In r²SCAN+rVV10, form A is the lowest, and form C is 0.17 eV higher. Energies are counted from the interstitial's lowest form, and the potential's values, in the same supercell, are in brackets. Those, and the lengths of the hops, come from structures that the potential relaxed and DFT didn't. The interstitial's hops calculated in r²SCAN+rVV10 are one from form A to form C, in which 2 atoms move together, by 1.81 and 1.53 Å, with its saddle at 0.16 eV (0.39); one from form A to form C, in which 2 atoms move together, by 2.04 and 1.53 Å, at 0.16 eV (0.40). The potential's own energies, on structures that it relaxed and DFT didn't, give 0.40 eV in this supercell. Taken as they stand, DFT's give a path in all three directions at 0.17 eV. That figure fails a check, so it may be far off, and doesn't count as a value. For such a defect a potential can be much farther from DFT than for a simple ion in a salt. In the supercell the potential has 0.40 eV for the saddle that limits its own easiest path, and on the same structures, with no atom moved, a second potential, PET-OMat, has 0.22 eV."]}, "run_times": {"this_calculation": ["The learned potential PET-MAD, relaxations and nudged elastic bands for an interstitial's hops (55 atoms, at least 7 paths, minima and saddles relaxed again with 325 atoms): 4.5 min on 16 vCPUs (AMD EPYC).", "The learned potential PET-MAD, finite-difference Hessian to precondition DFT's steps, 4 runs (55 atoms): 34 to 41 s each on 4 vCPUs (AMD EPYC), summing to 2.4 min.", "r²SCAN+rVV10 single point, 9 runs (55 atoms, 4 k-points, spin-polarised): 2.4 to 7.0 min each on 16 vCPUs, summing to 38 min.", "Together these used 11 vCPU-hours."]}}